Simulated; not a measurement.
{"formula": "NpAl2", "space_group": "Fd-3m", "property": "Bader charges", "method": {"name": "r²SCAN, with Bader's analysis of the density", "program": "our DFT code", "known_error": "In our tests on over 100 crystals, our DFT code's and VASP's mean charges of an element differed by 0.01 e in the median, and by about 0.3 e at most, in perchlorates, where our DFT code's match a calculation with all the electrons."}, "notes": ["A Bader charge is not an oxidation state: in a salt it's usually smaller, and in an alloy it also counts how the atoms share the space.", "Our own script averages the atoms' charges, and gives any maximum of the density on a bond between two like atoms of a non-metal or metalloid to those atoms.", "Electrons between the atoms, as in an electride, count as an atom's unless the density has a maximum there.", "The values leave out spin–orbit coupling.", "The remaining notes are on the crystal's structure and ground state.", "A partly filled 5f shell has several states in r²SCAN, and a calculation can end in one that is up to 0.1 eV per atom above the lowest, with another gap and another ranking of the magnetic orders. In our tests, r²SCAN's volumes for metals with moments on uranium, plutonium or americium ran from 6% too small to 15% too large.", "The ground state's moments on neptunium are the spins alone, without the orbital moments that spin–orbit coupling brings. The real moments on neptunium, and their order, may be quite different, and in many such metals they vanish.", "DFT can miss strong correlation in the 5f bands of neptunium, so the real states at the Fermi level may be quite different.", "r²SCAN can give a metal moments that are too large, or that the real one lacks, and can choose the wrong order."], "caution": "The crystal's structure or ground state is in some doubt; see the notes after the results.", "structure": {"origin_choice": 2, "cell": {"a": 7.857}, "sites": [["Np", "8a", 0.125, 0.125, 0.125], ["Al", "16d", 0.5, 0.5, 0.5]], "relaxed_in": "r²SCAN", "starting_structure": "a calculated one from the Materials Project"}, "values": {"mean_charges_e": {"Np": 0.82, "Al": -0.41}, "mean_basin_volumes_Å3": {"Np": 23.5, "Al": 18.6}}, "ground_state": {"method": "r²SCAN", "program": "our DFT code", "energy_above_hull_meV_per_atom": 0, "magnetic_order": "antiferromagnetic"}, "notes_on_the_results": {"notes": ["The remaining notes are on the crystal's structure and ground state.", "In its magnetic order, a distortion shifts atoms by up to 0.04 Å, which is averaged out in the structure that is given."]}, "run_times": {"this_property": ["Our DFT code, r²SCAN single point with Bader charges (12 atoms, 392 k-points, spin-polarised): 49 s on 16 vCPUs (AMD EPYC)."]}}